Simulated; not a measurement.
{"material": "amorphous SiO₂/largely crystalline HfO₂ with an oxide layer of 50% Hg and 50% Lu", "family": "dipole layers between amorphous silica and largely crystalline hafnia", "design": {"dopant": "Lu", "codopant": "Hg", "share": 50}, "added_cations_1e14_per_cm2": {"Hg": 3.63, "Lu": 3.63}, "method": "Learned potentials made this structure. NEP89 quenched the two films, and PET-MAD relaxed them, and then, with every mass set to 25 u, melted the middle of the stack at 5000 K, held it at 3200 K for 4.5 ps, cooled it to 1400 K in 9 ps and then to 100 K, and relaxed it. r²SCAN at 500 eV (PAW, Γ point, dipole correction) then relaxed it for up to 12 steps, towards 0.12 eV/Å. Atoms tagged 0 stayed where the potentials put them, and those tagged 2 moved as one body. The undoped stacks' and crystalline oxides' values were calculated beforehand in the DFT code, with the same PAW files. A threshold shift is the vacuum step of a blank, which is the same stack with a layer of HfO₂, less this stack's.", "check_against_measurements": "This method missed its check: for six elements, differences between mean shifts were 0.32 V off, where 0.25 was allowed and predicting no change gives 0.44. That supports a large change's direction, and not its size. The other quantities are unchecked. No measured shift was compared for Hg. No measured shift was compared for Lu.", "limits": "There is no silicon channel, gate metal or fixed charge, and the layer was put at the interface by hand. The potentials have no explicit long-range electrostatics. PET-MAD's energies favour large dipoles more than r²SCAN's do, so it probably exaggerates differences between layers. The slab's free faces can set its gap. The melt's height is fixed by an assumed volume for each oxide, which the added thickness mostly repeats.", "note": "This is one small glass. Its step scatters from glass to glass by 0.6 to 1.2 V, depending on the layer, so only the mean of many is a prediction. A state's shares are as the DFT code divides it among the atoms, and another division would give other shares.", "zero_of_the_shifts": "The blank only adds HfO₂ to HfO₂, which should shift nothing, yet its vacuum step lies 0.26 ± 0.05 V from that of the stack with no layer, for an unknown cause. So the zero of these shifts is unsure by about that much, and those from the blank were mostly more negative than the measured ones.", "r2SCAN": {"vacuum_step_hafnia_less_silica_eV": -0.775, "slab_gap_eV": 1.405, "highest_filled_state_shares": {"O": 0.86, "Si": 0.0, "Hf": 0.02, "Hg": 0.02, "Lu": 0.09}, "lowest_empty_state_shares": {"O": 0.49, "Si": 0.02, "Hf": 0.0, "Hg": 0.47, "Lu": 0.01}, "threshold_shift_V": -0.64, "largest_force_left_eV_per_angstrom": 1.922, "dopants": {"Hg": {"effective_coordination_number": 2.3, "oxygen_bond_angstrom": 2.092, "share_of_its_oxygens_on_Si": 0.5, "share_of_its_oxygens_on_Hf": 0.38}, "Lu": {"effective_coordination_number": 5.15, "oxygen_bond_angstrom": 2.185, "share_of_its_oxygens_on_Si": 0.24, "share_of_its_oxygens_on_Hf": 0.65}}, "Si_O_Si_bridges": 44, "oxygens_on_one_Si": 8, "O_O_bonds": 0}, "structure_from_the_learned_potentials": {"cell_angstrom": [10.5, 10.5, 29.0], "elements": "O O O O O Si Si O Si Si Si O Si Si O O O Si O Si Si O O Si Si Si O O O O O Si O O O O O O O O Si O O O Si O O O O O O O O Si O O O Si Si O Si Si Si O Si O Si O O O O O Hf O O O Hf O Hf O O O O O O O Hf O O O Hf Hf O O O O Hf O O O O O O Hf Hf O Hf O Hf O O Hf O O Hf Hf O O Hf O Hf O Hf O Hf O Hf O O Hf O Hf O O Hf O O O O O O O Hf Hf O Hg Lu O Lu Lu O Lu O O O Hg O Hg O Hg O O", "tags": "101011000000111100101101001100010011001110100001010111001011010010110110211222221212112212212221212111111112222111222112211211122212121221211211111111111111111111", "positions_angstrom": [[8.892, 7.493, 10.526], [6.463, 9.793, 5.31], [4.734, 2.451, 15.876], [7.145, 3.904, 5.691], [8.432, 5.654, 12.448], [9.125, 0.867, 9.021], [5.062, 9.721, 6.148], [4.737, 3.018, 6.234], [2.286, 0.317, 6.228], [1.471, 7.931, 7.497], [6.609, 5.971, 8.583], [3.157, 4.156, 7.964], [2.477, 6.367, 11.577], [6.477, 8.735, 13.341], [1.289, 8.34, 9.075], [2.736, 7.927, 11.089], [5.326, 6.929, 8.209], [5.747, 4.28, 6.426], [1.16, 6.16, 12.461], [3.699, 2.698, 7.424], [1.997, 9.186, 10.318], [4.236, 1.235, 11.356], [3.79, 0.089, 5.592], [4.577, 0.785, 12.911], [8.681, 3.822, 6.259], [6.807, 9.943, 8.578], [7.118, 8.876, 14.784], [2.94, 10.394, 9.607], [4.597, 8.189, 6.038], [6.177, 4.528, 7.977], [0.676, 4.201, 8.603], [3.54, 1.4, 9.895], [8.748, 3.639, 7.879], [8.982, 10.395, 5.371], [3.783, 5.886, 12.414], [6.887, 5.877, 10.164], [1.889, 9.407, 6.94], [8.011, 6.479, 7.863], [9.678, 2.211, 9.774], [7.504, 0.926, 8.769], [2.17, 4.12, 9.277], [4.516, 2.015, 8.643], [7.22, 3.011, 15.098], [9.978, 0.842, 7.587], [9.97, 1.032, 5.971], [5.452, 10.163, 7.687], [8.366, 7.775, 5.548], [2.408, 2.628, 9.989], [2.732, 6.909, 7.245], [1.101, 9.967, 11.404], [0.962, 0.732, 5.364], [5.387, 4.538, 14.027], [5.57, 1.979, 13.391], [4.79, 6.026, 13.676], [9.45, 2.54, 5.612], [2.49, 1.681, 7.101], [9.191, 10.101, 10.083], [7.912, 9.303, 5.889], [8.209, 8.939, 10.751], [6.778, 9.092, 9.92], [9.066, 6.73, 6.603], [8.362, 5.984, 10.906], [4.341, 6.862, 6.899], [4.889, 5.607, 5.994], [5.694, 3.033, 14.642], [9.337, 5.275, 5.921], [9.729, 3.733, 9.145], [3.337, 0.781, 13.957], [0.046, 7.358, 6.933], [2.426, 5.357, 10.256], [9.298, 4.851, 10.193], [7.828, 9.237, 7.523], [9.671, 9.534, 22.15], [4.214, 6.046, 20.029], [1.701, 1.116, 17.465], [0.284, 0.784, 21.87], [7.003, 7.784, 23.241], [5.851, 2.534, 23.68], [4.412, 2.532, 22.16], [3.043, 9.526, 23.622], [9.946, 2.801, 16.178], [0.599, 6.034, 23.686], [9.499, 5.918, 15.289], [5.852, 6.037, 23.68], [9.464, 6.028, 20.03], [9.479, 2.584, 19.942], [7.004, 4.285, 23.246], [3.042, 6.029, 23.634], [4.374, 7.65, 18.003], [0.285, 4.282, 21.873], [9.668, 2.534, 22.153], [2.894, 7.734, 19.456], [3.006, 0.782, 21.675], [5.532, 4.282, 21.864], [3.043, 2.525, 23.639], [1.649, 7.718, 17.769], [9.67, 6.034, 22.149], [1.67, 2.502, 19.75], [0.6, 2.532, 23.69], [4.219, 2.546, 20.03], [6.856, 3.981, 17.882], [4.7, 9.855, 16.208], [9.009, 9.532, 20.09], [5.526, 2.518, 18.416], [0.614, 9.524, 17.504], [5.324, 9.84, 12.939], [3.381, 0.786, 16.0], [5.533, 7.78, 21.855], [4.414, 6.03, 22.16], [3.009, 7.77, 21.674], [8.29, 2.538, 23.618], [8.294, 7.707, 19.513], [9.751, 9.447, 15.924], [6.949, 6.033, 19.55], [1.752, 7.78, 23.259], [1.75, 4.279, 23.266], [8.259, 4.284, 21.661], [1.748, 6.057, 19.79], [5.603, 5.974, 18.055], [8.259, 0.788, 21.661], [7.0, 0.785, 23.243], [9.565, 7.798, 17.94], [2.738, 0.834, 19.525], [8.29, 9.535, 23.611], [2.866, 4.325, 19.513], [1.563, 4.23, 17.915], [8.292, 0.878, 19.525], [3.007, 4.272, 21.682], [0.6, 9.532, 23.687], [4.416, 9.53, 22.152], [1.678, 9.62, 19.413], [1.752, 0.78, 23.261], [4.261, 9.537, 19.914], [0.287, 7.785, 21.865], [8.076, 4.269, 19.564], [5.852, 9.534, 23.673], [8.291, 6.038, 23.613], [6.692, 0.652, 18.286], [8.261, 7.782, 21.658], [9.788, 0.693, 18.2], [6.938, 6.184, 16.589], [5.53, 0.784, 21.858], [0.286, 2.623, 18.113], [5.333, 9.568, 18.052], [6.945, 8.406, 18.216], [0.621, 1.291, 12.184], [10.194, 5.029, 13.37], [4.376, 4.311, 18.12], [0.366, 6.025, 18.213], [8.35, 7.722, 15.971], [9.432, 4.346, 18.07], [8.27, 4.391, 16.195], [4.036, 6.392, 15.071], [7.735, 9.036, 12.283], [1.966, 9.693, 15.953], [6.885, 2.928, 11.176], [4.14, 0.947, 18.053], [2.944, 8.002, 15.403], [5.846, 7.212, 13.222], [9.576, 0.937, 15.47], [6.942, 2.554, 19.902], [0.024, 2.987, 13.008]]}, "structure_after_r2SCAN": {"cell_angstrom": [10.5, 10.5, 29.0], "elements": "O O O O O Si Si O Si Si Si O Si Si O O O Si O Si Si O O Si Si Si O O O O O Si O O O O O O O O Si O O O Si O O O O O O O O Si O O O Si Si O Si Si Si O Si O Si O O O O O Hf O O O Hf O Hf O O O O O O O Hf O O O Hf Hf O O O O Hf O O O O O O Hf Hf O Hf O Hf O O Hf O O Hf Hf O O Hf O Hf O Hf O Hf O Hf O O Hf O Hf O O Hf O O O O O O O Hf Hf O Hg Lu O Lu Lu O Lu O O O Hg O Hg O Hg O O", "tags": "101011000000111100101101001100010011001110100001010111001011010010110110211222221212112212212221212111111112222111222112211211122212121221211211111111111111111111", "positions_angstrom": [[8.96, 7.556, 10.542], [6.463, 9.793, 5.31], [5.137, 3.027, 15.613], [7.145, 3.904, 5.691], [8.644, 5.722, 12.402], [9.116, 0.894, 8.979], [5.062, 9.721, 6.148], [4.737, 3.018, 6.234], [2.286, 0.317, 6.228], [1.471, 7.931, 7.497], [6.609, 5.971, 8.583], [3.157, 4.156, 7.964], [2.737, 6.423, 11.47], [6.68, 9.192, 13.221], [1.311, 8.365, 9.079], [2.856, 7.986, 11.011], [5.326, 6.929, 8.209], [5.747, 4.28, 6.426], [1.545, 6.124, 12.497], [3.699, 2.698, 7.424], [2.041, 9.198, 10.303], [4.552, 1.562, 11.15], [3.79, 0.089, 5.592], [4.918, 1.284, 12.683], [8.681, 3.822, 6.259], [6.807, 9.943, 8.578], [7.307, 9.486, 14.624], [2.959, 10.48, 9.743], [4.597, 8.189, 6.038], [6.177, 4.528, 7.977], [0.676, 4.201, 8.603], [3.568, 1.49, 9.876], [8.748, 3.639, 7.879], [8.982, 10.395, 5.371], [4.168, 6.096, 12.15], [6.928, 5.945, 10.179], [1.889, 9.407, 6.94], [8.011, 6.479, 7.863], [9.64, 2.23, 9.781], [7.496, 0.929, 8.791], [2.18, 4.144, 9.264], [4.516, 2.015, 8.643], [7.644, 3.513, 14.764], [9.978, 0.842, 7.587], [9.97, 1.032, 5.971], [5.452, 10.163, 7.687], [8.366, 7.775, 5.548], [2.39, 2.669, 10.018], [2.732, 6.909, 7.245], [1.108, 9.877, 11.439], [0.962, 0.732, 5.364], [5.745, 5.062, 13.895], [6.062, 2.475, 13.062], [5.009, 6.473, 13.484], [9.45, 2.54, 5.612], [2.49, 1.681, 7.101], [9.304, 10.109, 9.962], [7.912, 9.303, 5.889], [8.314, 9.015, 10.683], [6.85, 9.089, 9.92], [9.066, 6.73, 6.603], [8.428, 6.052, 10.865], [4.341, 6.862, 6.899], [4.889, 5.607, 5.994], [6.076, 3.566, 14.43], [9.337, 5.275, 5.921], [9.728, 3.748, 9.135], [3.718, 1.607, 13.665], [0.046, 7.358, 6.933], [2.524, 5.391, 10.204], [9.299, 4.889, 10.154], [7.828, 9.237, 7.523], [10.056, 10.279, 21.711], [4.593, 6.769, 19.566], [1.999, 1.843, 17.031], [0.669, 1.529, 21.432], [7.388, 8.529, 22.802], [6.236, 3.279, 23.241], [4.797, 3.277, 21.722], [3.428, 10.271, 23.184], [10.502, 3.724, 15.487], [0.984, 6.78, 23.247], [9.848, 6.616, 15.04], [6.237, 6.782, 23.241], [9.832, 6.76, 19.563], [9.857, 3.323, 19.505], [7.388, 5.03, 22.807], [3.427, 6.774, 23.195], [4.735, 8.363, 17.563], [0.67, 5.027, 21.435], [10.054, 3.279, 21.714], [3.254, 8.451, 19.026], [3.391, 1.528, 21.236], [5.917, 5.027, 21.426], [3.428, 3.27, 23.2], [2.022, 8.442, 17.333], [10.055, 6.779, 21.71], [2.008, 3.231, 19.293], [0.985, 3.276, 23.251], [4.558, 3.271, 19.608], [7.143, 4.712, 17.488], [4.99, 10.532, 15.82], [9.422, 10.292, 19.628], [5.876, 3.2, 18.055], [0.923, 10.225, 17.101], [5.562, 10.314, 12.786], [3.646, 1.444, 15.724], [5.918, 8.525, 21.416], [4.799, 6.775, 21.721], [3.394, 8.515, 21.236], [8.675, 3.283, 23.179], [8.676, 8.449, 19.112], [10.053, 10.275, 15.496], [7.326, 6.776, 19.105], [2.136, 8.524, 22.821], [2.135, 5.024, 22.827], [8.644, 5.029, 21.222], [2.107, 6.782, 19.336], [5.906, 6.657, 17.68], [8.644, 1.533, 21.222], [7.385, 1.53, 22.805], [9.978, 8.585, 17.551], [3.083, 1.551, 19.158], [8.676, 10.28, 23.172], [3.21, 5.056, 19.084], [1.912, 4.964, 17.461], [8.656, 1.621, 19.082], [3.392, 5.017, 21.243], [0.986, 10.277, 23.248], [4.801, 10.276, 21.713], [2.002, 10.365, 18.971], [2.137, 1.525, 22.823], [4.626, 10.238, 19.482], [0.672, 8.53, 21.427], [8.425, 5.003, 19.159], [6.237, 10.279, 23.235], [8.676, 6.783, 23.174], [7.02, 1.374, 17.891], [8.646, 8.527, 21.22], [10.043, 1.515, 17.644], [7.222, 6.899, 16.153], [5.915, 1.529, 21.42], [0.655, 3.374, 17.701], [5.706, 10.259, 17.625], [7.37, 9.152, 17.762], [0.622, 1.232, 11.999], [10.475, 5.274, 13.443], [4.688, 5.002, 17.677], [0.71, 6.745, 17.745], [8.714, 8.461, 15.736], [9.739, 5.021, 17.599], [8.491, 5.143, 15.839], [4.093, 6.822, 14.757], [7.951, 9.404, 12.173], [2.311, 10.349, 15.548], [8.162, 2.648, 12.656], [4.469, 1.633, 17.675], [3.266, 8.631, 15.032], [6.051, 7.683, 13.083], [10.361, 1.779, 14.907], [7.314, 3.283, 19.489], [-0.103, 3.012, 12.642]]}, "run_times": ["melt and quench of 2 cells with the learned potential PET-MAD, 64 runs (162 atoms): 2,402 to 5,779 s each on 4 vCPUs (AMD EPYC, Intel Xeon).", "r²SCAN relaxation, 122 runs (162 atoms): 155 to 1,559 s each on 16 vCPUs (AMD EPYC, Intel Xeon).", "HSE06 single point, 3 runs (162 atoms): 502 to 911 s each on 16 vCPUs (AMD EPYC, Intel Xeon)."]}